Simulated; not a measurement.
{"formula": "Ba2As", "space_group": "I4/mmm", "property": "magnetic moments under pressure", "method": {"name": "r²SCAN+rVV10, from cells of slightly less and more volume with the shape and atoms relaxed, at 0 K", "program": "dft", "known_error": "In our tests of r²SCAN on three strongly magnetic metals, the net moment's fall with pressure was within 12% of the measured one in two of them, but three times too small in YFe₂, and in 29 crystals whose d ln m/d ln V was 1 or more, another meta-GGA found no magnetic order in half, and typically differed by a factor of two in the rest."}, "caution": "The crystal's structure or ground state is in some doubt; see the notes after the results.", "structure": {"cell": {"a": 4.972, "c": 17.961}, "sites": [["Ba", "4c", 0, 0.5, 0], ["Ba", "4e", 0, 0, 0.1839], ["As", "4e", 0, 0, 0.3673]], "relaxed_in": "r²SCAN+rVV10", "starting_structure": "a calculated one from the Materials Project"}, "values": {"log_moment_slope_with_log_volume": null, "hydrostatic_bulk_modulus_GPa": 27.3}, "ground_state": {"method": "r²SCAN+rVV10", "program": "dft", "energy_above_hull_meV_per_atom": 65, "magnetic_order": "ferromagnetic", "kind_of_order_is_decided_in_this_method": false}, "notes_on_the_results": {"notes": ["With 2% less and more volume (steps of 0.02 in ln V), and the shape and atoms relaxed, in the same magnetic order, the pressure changes by +0.58 and −0.51 GPa, which is a bulk modulus of 27.3 GPa. Each 1% of volume changes a by 0.44% and c by 0.13%.", "The moments are too weak for a slope, at 0.046 μB per atom. From the squeezed cell to the stretched one, the integral of the spin density's size is 0.055, 0.046 and 0.029 μB per atom.", "The remaining notes are on the crystal's structure and ground state.", "The magnetic order is undecided, since the lowest states are too close to rank with confidence. DFT often gives a metal weak moments that the real one lacks, so this one's may not be real."]}, "run_times": {"this_property": ["r²SCAN+rVV10 relaxation in a fixed cell, 5 runs (6 atoms, 392 k-points, spin-polarised): from 12 s (1 step) to 19 s (2 steps) on 16 vCPUs (AMD EPYC), summing to 76 s."]}}